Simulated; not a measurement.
{"material": "amorphous Ge₃₅As₁₅Sn₁₅Te₃₅", "nominal_atomic_percent": {"As": 15.0, "Ge": 35.0, "Sn": 15.0, "Te": 35.0}, "how_its_cells_were_made": "A learned potential (a NEP) cooled 6 melts of about 100 atoms (starting temperature 1200 K) at 0.7 K/ps, under 0.3 GPa, and another, PET-MAD, annealed them. VASP, in r²SCAN+rVV10 without spin, then relaxed each glass's atoms and volume at 0 K. The melts were cooled under a load, which was chosen to bring six trial glasses near their measured densities. So fast a quench leaves more disorder than a real glass has, and the composition may really crystallise or unmix.", "cell": "Number 3 of 6. One cell's values scatter about the glass's.", "atoms_in_the_cell": {"As": 14, "Ge": 34, "Sn": 15, "Te": 34}, "structure": {"method": "A learned potential's quench, last relaxed in r²SCAN+rVV10 by our DFT code.", "cubic_cell_side_angstrom": 14.158, "positions_angstrom": {"As": [[10.63, 12.0, 1.3], [11.72, 7.97, 8.58], [5.5, 3.87, 13.98], [6.02, 11.71, 13.19], [7.62, 4.31, 6.33], [12.4, 8.11, 13.06], [11.5, 4.28, 7.66], [1.86, 7.25, 13.26], [3.23, 4.06, 0.67], [4.13, 0.14, 0.84], [0.59, 11.16, 0.61], [7.07, 0.34, 7.52], [8.6, 1.35, 9.18], [12.46, 2.68, 9.27]], "Ge": [[12.14, 3.29, 5.43], [10.64, 7.71, 0.64], [12.67, 7.66, 4.88], [6.15, 1.66, 0.78], [2.58, 2.04, 6.96], [13.86, 7.93, 2.61], [11.59, 10.21, 12.08], [11.33, 3.85, 11.15], [0.46, 2.39, 5.47], [0.25, 8.71, 0.23], [8.49, 6.76, 13.77], [13.98, 10.41, 2.9], [5.91, 6.3, 9.02], [11.75, 10.23, 9.58], [5.16, 13.86, 9.02], [6.11, 2.48, 6.73], [3.41, 8.45, 11.68], [3.41, 6.52, 0.85], [4.7, 0.92, 11.17], [9.35, 3.01, 7.47], [13.91, 14.03, 3.03], [13.44, 3.89, 2.11], [10.72, 9.27, 4.46], [9.24, 7.0, 11.41], [6.04, 6.31, 0.6], [4.19, 13.27, 12.72], [12.26, 12.14, 3.13], [11.4, 5.6, 1.74], [3.79, 9.61, 4.54], [10.16, 9.68, 2.06], [3.48, 4.25, 3.31], [0.92, 13.83, 9.92], [5.59, 12.31, 1.42], [12.5, 11.76, 13.8]], "Sn": [[12.05, 6.49, 10.83], [11.18, 2.27, 13.47], [11.05, 0.03, 8.39], [8.08, 12.46, 11.1], [8.63, 3.58, 3.82], [2.93, 12.85, 3.7], [6.31, 8.21, 4.16], [0.8, 1.07, 13.83], [0.8, 3.73, 8.89], [0.24, 7.98, 7.66], [6.67, 2.83, 11.45], [3.65, 5.42, 6.15], [9.34, 6.76, 7.66], [3.03, 10.21, 9.53], [7.49, 12.2, 3.44]], "Te": [[13.91, 14.01, 5.77], [5.87, 11.33, 9.32], [9.09, 10.24, 12.65], [1.54, 2.34, 3.06], [9.59, 11.5, 8.69], [11.93, 1.59, 2.26], [2.16, 7.02, 3.2], [4.46, 6.07, 11.28], [8.0, 0.91, 13.21], [2.82, 13.63, 7.78], [8.93, 4.66, 10.23], [10.83, 5.72, 4.4], [0.69, 5.19, 6.25], [1.21, 10.86, 5.12], [0.02, 10.9, 8.87], [2.19, 1.87, 11.23], [4.19, 7.91, 7.58], [0.72, 6.34, 10.16], [7.33, 1.09, 3.05], [13.85, 3.79, 13.57], [9.31, 4.38, 0.55], [8.47, 9.02, 5.85], [11.12, 11.67, 5.38], [5.65, 9.13, 12.87], [2.03, 12.1, 11.74], [7.69, 8.29, 9.65], [4.33, 3.51, 8.46], [6.39, 5.49, 3.17], [5.27, 11.83, 5.31], [4.4, 1.83, 4.87], [7.54, 9.46, 1.91], [10.31, 1.23, 5.65], [3.67, 10.51, 1.92], [12.65, 13.96, 12.29]]}}, "density": {"method": "The volume that VASP's r²SCAN+rVV10 gave after the learned potential's quench.", "known_error": "It was about 4% under the measured density in 32 chalcogenide glasses and films.", "g_per_cm3": 5.64}, "thermal_conductivity": {"method": "Calculated by the harmonic theory of Allen and Feldman, in r²SCAN+rVV10 without spin, by our plane-wave PAW DFT code. That relaxed the cell's atoms again at its volume, to 0.003 eV/Å, and found its force constants by perturbation theory, at 300 eV and Γ. They were interpolated to 4×4×4 wavevectors. The long-ranged forces of the Born charges are left out in this cell, where the filled and empty levels at that k-point, which may be a defect's, lie within 0.5 eV, and the levels there are smeared by 0.05 eV. A mode's diffusivity sums its couplings to the others by the heat flux, and we gave that sum's delta function a Gaussian's standard deviation of 0.36 meV, which is four spacings of the lower half of the modes. The modes have Bose–Einstein statistics, and the structure is frozen at every temperature. Anharmonicity, the long free paths of sound waves, any electrons' heat and a film's interfaces are left out.", "known_error": "It usually reads low, and it failed its check on changes. For about 35 chalcogenide glasses and films at room temperature, it gave a median of about 0.75 of the measured value, and 0.6 to 1.15 for eight in ten. Most bulk selenides read about 0.7, as did Ge₂Sb₂Te₅, the best-measured film, while one laboratory's films and two Te-rich glasses mostly read high. It followed the changes among bulk Ge–Ga–Se glasses, but among like tellurides it did worse than assuming none. Other temperatures are unchecked, and many such glasses soften or crystallise below 600 K.", "at_300_k_w_per_m_k": 0.172, "along_x_y_and_z_at_300_k_w_per_m_k": [0.179, 0.177, 0.16], "by_temperature_w_per_m_k": {"100 K": 0.158, "150 K": 0.166, "200 K": 0.17, "250 K": 0.171, "300 K": 0.172, "400 K": 0.173, "500 K": 0.173, "600 K": 0.174}}, "run_times": ["r²SCAN+rVV10 relaxation, perturbation theory and Allen–Feldman sums in our DFT code (97 atoms): 841 s on 16 vCPUs (AMD EPYC)."]}